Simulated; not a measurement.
{"formula": "Y8As3TeSe4", "space_group": "R-3m", "property": "orbital make-up of the electronic states", "method": {"name": "r²SCAN+rVV10, with Löwdin's projections of the states", "program": "our DFT code", "known_error": "In our tests on 61 crystals, our DFT code and VASP agreed within 0.05 eV on a centre and 1 point on a share nine times in ten, but another choice of orbitals often changes a share by 10 to 60% of itself, and typically moves a centre by 0.1 eV, or by 0.3 for an early metal's d and 0.7 for a metal's p."}, "notes": ["Our DFT code projects the states on free atoms' orbitals, made orthogonal by Löwdin's method, and our own script averages over energy, so counts and shares are approximate.", "A shell's centre is the mean energy of the middle 80% of its filled states, over all its element's atoms, and its marks are the means around their 10% and 90% points. Its count includes its share of the bonds, so a formally empty shell has one too.", "Energies are from the Fermi level, and states are counted down to −17 eV. A shell may have gaps between its marks, so its centre is a mean and needn't be a level. Weight in a distant band can pull a mark far out, and the centre too.", "Densities of states are of both spins, and are converged to about 5%, except beside narrow peaks and in dips. Those at the Fermi level are averaged over about 0.1 eV, so beside a steep edge they take in its tail.", "The rest of the states lies in shells that aren't named, such as most elements' outer s, or in no orbital, as between the atoms. Most metals' empty p shells aren't projected on, so their neighbours' counts and shares take in part of that weight.", "The d shell of Y is wide enough to take in part of the neighbours' states, so its weight in the filled states and at the Fermi level can be too high.", "These states are calculated without spin–orbit coupling, which would split Se 4p and Te 5p."], "values": {"filled_shells": {"Y 4d": {"electrons_per_atom": 2.1, "centre_eV": null, "lower_mark_eV": null, "upper_mark_eV": -0.4}, "As 4s": {"electrons_per_atom": 1.5, "centre_eV": -11.51, "lower_mark_eV": -11.7, "upper_mark_eV": -11.1}, "As 4p": {"electrons_per_atom": 3.9, "centre_eV": -3.38, "lower_mark_eV": -4.8, "upper_mark_eV": -2.7}, "Te 5s": {"electrons_per_atom": 1.6, "centre_eV": -12.93, "lower_mark_eV": -13.0, "upper_mark_eV": -12.5}, "Te 5p": {"electrons_per_atom": 4.5, "centre_eV": -4.52, "lower_mark_eV": -5.8, "upper_mark_eV": -3.2}, "Se 4p": {"electrons_per_atom": 4.6, "centre_eV": -4.98, "lower_mark_eV": -6.0, "upper_mark_eV": -3.6}}, "states_at_the_fermi_level_per_eV_per_atom": 0.3, "mean_states_per_eV_per_atom_in_ranges_from_the_fermi_level": {"−1.5 to 0 eV": 0.21, "−0.3 to 0 eV": 0.35, "0 to 0.3 eV": 0.33, "0 to 1.5 eV": 0.55}, "shares_at_the_fermi_level_percent": {"Y 4d": 84, "Se 4p": 5, "As 4p": 3, "Te 5p": 2, "the rest": 6}, "states_at_the_fermi_level_per_eV_per_atom_of_its_element": {"Y 4d": 0.5, "As 4s": 0.003, "As 4p": 0.054, "Te 5s": 0.001, "Te 5p": 0.075, "Se 4p": 0.056}}, "structure": {"cell": {"a": 8.253, "c": 20.071}, "sites": [["Y", "6c", 0, 0, 0.2458], ["Y", "18h", 0.1572, 0.8428, 0.084], ["As", "9d", 0.5, 0, 0.5], ["Te", "3b", 0, 0, 0.5], ["Se", "3a", 0, 0, 0], ["Se", "9e", 0.5, 0, 0]], "relaxed_in": "r²SCAN+rVV10", "starting_structure": "a calculated one from the Alexandria database"}, "ground_state": {"method": "r²SCAN+rVV10", "program": "our DFT code", "energy_above_hull_meV_per_atom": 22, "magnetic_order": "none"}, "notes_on_the_results": {"notes": ["Part of Y 4d lies far down, among the s bands, which pull its lower mark down to −10.0 eV, and can pull its centre too, which comes out at −3.70 eV, so neither is given as a value.", "Within 1.5 eV of the Fermi level the density of states, per eV and atom and averaged over about 0.1 eV, is highest (0.82) at the upper end of that range. Within 1.5 eV of the Fermi level it is lowest (0.044) at the lower end of that range."]}, "run_times": {"this_property": ["Our DFT code, r²SCAN+rVV10 single point with density of states (16 atoms, 6×6×6 k-mesh, 10×10×10 k-mesh for the density of states): 58 s on 16 vCPUs (AMD EPYC)."]}}